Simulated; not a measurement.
{"formula": "NaCu2ZrCl8", "space_group": "P-1", "property": "magnetic ordering temperature, exchange couplings and magnons", "method": {"name": "r²SCAN+U+rVV10 (U = 3 eV on Cu) fit to collinear orders' energies, with a classical Monte Carlo", "program": "The DFT code and UppASD 6.0.2", "known_error": "Our tests had too few crystals with such spins to give its error."}, "notes": ["These values belong to the calculated collinear order, which may well not be the real one, and another order would have others.", "The couplings are from the energies of collinear orders, with the relaxed crystal held. 16 runs were made, in cells of up to 24 atoms. The k-meshes have 36 to 75 points.", "Without a U, this fit gave KCuF₃ five times its measured temperature, so with spins on Cu its temperatures may be far too high.", "The Curie–Weiss temperature is much rougher than an ordering temperature, and can have the wrong sign where couplings compete.", "A coupling's neighbours are the number of such pairs that an atom of its first site has, on average.", "With the same couplings, quantum spins S would have mean-field and Curie–Weiss temperatures (S + 1)/S times as large as these classical ones.", "With a U the couplings and magnons may still be too strong. Classical spins order too low, which can hide that in the temperature.", "The remaining notes are on the crystal's structure and ground state.", "In our tests on five chlorides and bromides, the gap in r²SCAN with a U was up to 1.5 eV too narrow.", "r²SCAN+U+rVV10 can choose the wrong magnetic order, or give one to a crystal that really has none."], "caution": "The crystal's structure or ground state is in some doubt; see the notes after the results.", "structure": {"cell": {"a": 6.152, "b": 6.391, "c": 7.92, "alpha": 108.72, "beta": 89.19, "gamma": 103.68}, "sites": [["Na", "1a", 0, 0, 0], ["Cu", "2i", 0.5377, 0.3486, 0.8229], ["Zr", "1b", 0, 0, 0.5], ["Cl", "2i", 0.0984, 0.741, 0.2109], ["Cl", "2i", 0.1107, 0.7788, 0.6674], ["Cl", "2i", 0.3875, 0.2467, 0.54], ["Cl", "2i", 0.4383, 0.27, 0.0716]], "relaxed_in": "r²SCAN+U+rVV10 (U = 3 eV on Cu)", "starting_structure": "a calculated one from the Alexandria database"}, "values": {"curie_temperature_K": null, "mean_field_temperature_K": null, "curie_weiss_temperature_K": 387, "model_keeps_the_order": true, "magnon_bandwidth_meV": null, "mean_spins_with_what_they_induce_μB": {"Cu": 0.5}, "chief_couplings": [{"pair": "Cu–Cu", "distance_Å": 2.95, "neighbours": 1, "J_meV": 99.2}, {"pair": "Cu–Cu", "distance_Å": 5.91, "neighbours": 1, "J_meV": 5.5}, {"pair": "Cu–Cu", "distance_Å": 6.39, "neighbours": 2, "J_meV": -2.3}]}, "ground_state": {"method": "r²SCAN+U+rVV10", "program": "dft", "energy_above_hull_meV_per_atom": 35, "magnetic_order": "ferromagnetic", "kind_of_order_is_decided_in_this_method": false}, "notes_on_the_results": {"notes": ["They are fitted to E = −Σ J e·e over pairs of unit vectors, so a positive J favours parallel spins. There are 7 couplings, out to 6.4 Å, which take in those of longer bonds. Of the couplings, 4 are too small to tell from none, and taken as none. The fit misses the energies by 0.41 meV per spin, where those energies span 110 meV per spin.", "All of one atom's couplings add up to: Cu +100.0 meV.", "In the model this order is stable against every small turn, so no spiral, canting or other order lies lower.", "In a classical Monte Carlo (UppASD) it is disordered even at a twenty-fifth of the 387 K of mean field, so no ordering temperature or magnons are given. Its couplings of over a twentieth of the strongest join the spins only into chains.", "The remaining notes are on the crystal's structure and ground state.", "The crystal's relaxation moved far from the starting structure.", "The crystal's strongest bonds, judged by their lengths, formed layers before its relaxation, and now form a three-dimensional network.", "The magnetic order is undecided, since the lowest states are too close to rank with confidence.", "The gap depends on the order: in r²SCAN+U+rVV10 and on the same k-points, another state, with opposed spins and no net moment, has a gap that is 0.10 eV wider."]}, "run_times": {"this_property": ["r²SCAN+U+rVV10 single point, 16 runs (spin-polarised): from 12 s (12 atoms, 75 k-points) to 1.9 min (24 atoms, 40 k-points) on 16 vCPUs, summing to 11 min.", "UppASD, classical Heisenberg Monte Carlo temperature scan with the model's ground state and spin waves (2 spins and 4 couplings per cell, supercells of some thousands of spins): 6 s on 16 vCPUs (Intel Xeon).", "Together these used 2.9 vCPU-hours."]}}